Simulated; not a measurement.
{"formula": "Eu3Pd2Sn2", "space_group": "Pbcm", "property": "magnetic ground state among collinear orders", "method": {"name": "r²SCAN", "program": "dft", "known_error": "On compounds whose moments are Eu's in our tests, it told rightly whether a magnet has a net moment or is an antiferromagnet in 40 of 65, gave a net moment to 25 of the 51 antiferromagnets, and gave moments to all 6 that have no magnetic order. Its competing phases and elements may have used any of our builds. Put on one zero, their energies agreed within 0.13 meV per atom in nine of ten, but about one magnetic run in fifty ended in another state."}, "notes": ["The moments are spins alone, and a site's is that within a sphere whose radius is about 0.4 of its atom's shortest bond.", "A label such as Eu1 counts that element's sites, in the structure's order.", "The values with spin–orbit coupling rest on a further run, with no atom moved and the spins started along c. All the others leave it out.", "r²SCAN puts Eu's filled 4f levels too high, which narrows the gap of a compound of divalent Eu or closes it, and its volume can be 5% too small.", "r²SCAN can choose the wrong magnetic order in a metal."], "caution": "Some of these results are doubtful; see the notes after them.", "values": {"magnetic_order": "antiferromagnetic", "kind_of_order_is_decided_in_this_method": false, "net_moment_μB_per_formula_unit": 0.0, "site_moments_μB": {"Eu1": [6.84, -6.84], "Eu2": [6.81, -6.81]}, "with_spin_orbit": {"sizes_of_spin_moments_μB": {"Eu": 6.78}}, "without_it_on_the_same_k_points": {"sizes_of_spin_moments_μB": {"Eu": 6.82}}, "list_of_orders": [{"order": "the ground state's order (spins opposed in none of the Eu2–Eu2 pairs at 3.74 Å, all at 3.77 Å, half of the Eu1–Eu2 pairs at 3.88 Å and none of the Eu2–Eu2 pairs at 4.28 Å)", "energy_meV_per_magnetic_atom": -3.5}, {"order": "spins opposed in none of the Eu2–Eu2 pairs at 3.74 Å, half at 3.77 Å, half of the Eu1–Eu2 pairs at 3.88 Å and none of the Eu2–Eu2 pairs at 4.28 Å", "energy_meV_per_magnetic_atom": -2.8}, {"order": "spins opposed in none of the Eu2–Eu2 pairs at 3.74 Å, none at 3.77 Å, half of the Eu1–Eu2 pairs at 3.88 Å and none of the Eu2–Eu2 pairs at 4.28 Å", "energy_meV_per_magnetic_atom": -0.5}, {"order": "parallel spins", "energy_meV_per_magnetic_atom": 0}, {"order": "spins opposed in all of the Eu2–Eu2 pairs at 3.74 Å, none at 3.77 Å, half of the Eu1–Eu2 pairs at 3.88 Å and none of the Eu2–Eu2 pairs at 4.28 Å", "energy_meV_per_magnetic_atom": 0.6}]}, "structure": {"cell": {"a": 5.981, "b": 8.719, "c": 14.076}, "sites": [["Eu", "4d", 0.1494, 0.2472, 0.25], ["Eu", "8e", 0.3502, 0.6053, 0.0981], ["Pd", "8e", 0.1169, 0.5353, 0.5887], ["Sn", "4c", 0.1533, 0.25, 0], ["Sn", "4d", 0.3471, 0.8979, 0.25]], "relaxed_in": "r²SCAN", "starting_structure": "a calculated one from the Materials Project"}, "ground_state": {"method": "r²SCAN", "program": "dft", "energy_above_hull_meV_per_atom": 0}, "notes_on_the_results": {"notes": ["By their coarse meshes of k-points, the list's energies can be several meV off.", "The magnetic order is undecided, since the lowest states are too close to rank with confidence. One of them has a net moment of 21.0 μB per formula unit, and the values are for another. Spins are parallel out to 3.74 Å, and opposed in all of the Eu2–Eu2 pairs at 3.77 Å and in half of the Eu1–Eu2 pairs at 3.88 Å.", "This is the lowest state found from 69 collinear starts. The list's distances and energies, per Eu, are from rougher runs with fewer k-points, on the structure relaxed from parallel spins. With the full k-points, and relaxed only where that promised a gain, this state lies 3.0 meV per Eu below parallel spins. Relaxing this order promised next to no gain, so its structure is the one to which the parallel start relaxed. The list leaves out further states, from 0.0 up.", "Spin–orbit coupling takes the ground state's density of states at the Fermi level from 0.76 to 1.18 per eV per atom. So large a change may come from a sharp peak, and is then unreliable."]}}